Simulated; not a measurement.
{"series": "Splitting the dimer of Ga(SMe)Z2, in the gas", "what_changes": "the ligand Z", "about": "These values are gathered from the members' own records, and the series may have further members that aren't given here. A pair of members is compared in the methods that have both. The methods disagree on it if two put it in opposite orders, each by more than any stated margin, and it's otherwise too close to tell if one is within that margin. Signs are counted likewise. A percentage is null where the mean size is within the margin. Agreement between methods doesn't show that they're right.", "quantities": [{"quantity": "the reaction's enthalpy at 298 K, in kJ/mol", "methods_and_checks": ["Single points, in Gaussian bases, on PBE0-D3(BJ) structures, with shared vibrational and spin–orbit terms. CCSD(T) is in a triple-zeta basis, with MP2's correction to quadruple zeta. A member may never have been made. The check that follows covers only the members that are marked as within it. On 20 measured enthalpies of splitting dimers (halides of Li, Na, K, Al, Ga, In, Sn and Fe, and Al2Me6), ωB97M-V is off by a mean of 5 kJ/mol (3.1%), and passes the marks that were set beforehand."], "members": [{"member": "GaH2(SMe) (Z = H)", "note": "The dimer is bridged by 2 SMe.", "ωB97M-V": 142.2, "PBE0-D3(BJ)": 151.6, "r²SCAN-D4": 149.7, "ωB97M(2)": 146.5, "CCSD(T)": 146.4}, {"member": "GaMe2(SMe) (Z = Me)", "note": "The dimer is bridged by 2 SMe.", "ωB97M-V": 137.3, "PBE0-D3(BJ)": 145.2, "r²SCAN-D4": 140.9, "ωB97M(2)": 140.9, "CCSD(T)": 141.8}, {"member": "GaCl2(SMe) (Z = Cl)", "note": "The dimer is bridged by 2 SMe.", "ωB97M-V": 154.8, "PBE0-D3(BJ)": 164.9, "r²SCAN-D4": 159.0, "ωB97M(2)": 159.4, "CCSD(T)": 158.4}], "agreement": {"margin": 4.0, "all methods": {"on_each_member's_sign": {"agree": 3, "disagree": 0}, "on_each_pair's_order": {"agree": 3, "disagree": 0}}, "PBE0-D3(BJ) against ωB97M-V": {"on_each_member's_sign": {"agree": 3, "disagree": 0}, "on_each_pair's_order": {"agree": 3, "disagree": 0}, "mean_difference": 9.13, "mean_absolute_difference_as_percent_of_the_mean_size": 6.3, "mean_absolute_difference_in_changes_between_members_as_percent_of_their_mean_size": 12.6}, "r²SCAN-D4 against ωB97M-V": {"on_each_member's_sign": {"agree": 3, "disagree": 0}, "on_each_pair's_order": {"agree": 3, "disagree": 0}, "mean_difference": 5.1, "mean_absolute_difference_as_percent_of_the_mean_size": 3.5, "mean_absolute_difference_in_changes_between_members_as_percent_of_their_mean_size": 22.3}, "ωB97M(2) against ωB97M-V": {"on_each_member's_sign": {"agree": 3, "disagree": 0}, "on_each_pair's_order": {"agree": 3, "disagree": 0}, "mean_difference": 4.17, "mean_absolute_difference_as_percent_of_the_mean_size": 2.9, "mean_absolute_difference_in_changes_between_members_as_percent_of_their_mean_size": 5.7}, "CCSD(T) against ωB97M-V": {"on_each_member's_sign": {"agree": 3, "disagree": 0}, "on_each_pair's_order": {"agree": 3, "disagree": 0}, "mean_difference": 4.1, "mean_absolute_difference_as_percent_of_the_mean_size": 2.8, "mean_absolute_difference_in_changes_between_members_as_percent_of_their_mean_size": 5.1}}}]}